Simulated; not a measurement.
{"formula": "Na2BSO4F3", "space_group": "P-1", "property": "lattice thermal conductivity", "of": {"temperature_K": 600}, "method": {"name": "the phonons' Boltzmann equation with three-phonon, four-phonon and isotope scattering, and wave-like tunnelling between branches, on forces from r²SCAN", "program": "The DFT code, phono3py 4.13 and FourPhonon 1.3, with our own scripts for the force constants", "known_error": "In our tests near 300 K, some in PBEsol, crystals that were too anharmonic for this method or had imaginary modes came out at 0.3 to 4 times the measured value."}, "notes": ["The crystal is taken as perfectly ordered, and any mixing of its elements on one kind of site, as in a solid solution, would usually lower the conductivity, and greatly if their masses differ widely.", "An element's sites are numbered in the order in which the structure lists them.", "Wavevectors q are in the reciprocal axes of the conventional cell.", "The remaining notes are on the crystal's structure and ground state.", "The gap in r²SCAN is typically 20 to 30% too narrow, by our tests."], "caution": "Some of these results are doubtful; see the notes after them.", "values": {"conductivity_W_per_m_K": null}, "structure": {"cell": {"a": 6.567, "b": 6.574, "c": 6.594, "alpha": 83.92, "beta": 66.82, "gamma": 83.27}, "sites": [["Na", "2i", 0.2386, 0.4155, 0.2644], ["Na", "2i", 0.2263, 0.8488, 0.8895], ["B", "2i", 0.3395, 0.8848, 0.3562], ["S", "2i", 0.269, 0.354, 0.775], ["O", "2i", 0.1487, 0.2022, 0.9467], ["O", "2i", 0.1437, 0.4504, 0.6462], ["O", "2i", 0.3501, 0.5031, 0.8702], ["O", "2i", 0.4745, 0.2391, 0.6042], ["F", "2i", 0.1778, 0.9196, 0.5633], ["F", "2i", 0.2593, 0.7812, 0.2316], ["F", "2i", 0.4103, 0.0737, 0.2405]], "relaxed_in": "r²SCAN", "starting_structure": "a calculated one from the Materials Project"}, "ground_state": {"method": "r²SCAN", "program": "dft", "energy_above_hull_meV_per_atom": 0, "magnetic_order": "none"}, "notes_on_the_results": {"notes": ["The conductivity isn't settled, since the calculation gives its phonons a mean width of 17.4% of their frequencies, counting none as over 100%, which is too wide for the method, whose limit is 8%. That width may be the method's error, since the crystal has stiff bonds, with phonons up to 1286 cm⁻¹, and where such bonds swing, as in a molecular ion, this method can overstate four-phonon scattering. Without four-phonon scattering, whose calculated rates are unsure once they are so high, the mean width would be 6.6%. The fitted force constants give no imaginary phonon.", "The solution itself came to 0.88 W/(m K), as a mean over directions. That and the figures below may be far off, and count as no values. In our tests, crystals that were too anharmonic mostly came out at 0.4 to 0.9 times their measured conductivities, but CuI at 4 times. The force constants were fitted to the forces in 142 randomly displaced supercells, with Born charges found by perturbation theory with r²SCAN.", "By direction, the solution came to 0.82 W/(m K) along a, 0.93 along b and 0.89 along c, and its principal values are 0.80, 0.89 and 0.95. The lowest lies 23° from the normal to b and c.", "The heat capacity is 3.05 MJ/(m³ K). In displacements as large as classical thermal motion's, the cubic forces are 20% of the harmonic ones. The strongest bonds set that figure, which says little of a loosely held atom. Over all the modes, most of which carry little heat, the phonons' widths are on average 17.4% of their frequencies, and would be 6.6% without four-phonon scattering. Four-phonon collisions make 41% of the scattering of those that carry the heat.", "Half of the heat is carried by phonons below 48 cm⁻¹, and nine tenths below 601, in a spectrum that reaches 1286 and whose widest gap runs from 739 to 920. Half is carried by free paths of over 2.1 nm, in modes that hold 0.70% of the heat capacity. Half is carried by phonons that are faster than 2.3 km/s, and half by those that live longer than 0.81 ps. These medians follow whichever modes still carry the heat, so more scattering can raise them.", "By frequency, in steps of 100 cm⁻¹ from zero, the shares of the heat are 77, 8, 3, 0, 0, 1, 3, 0, 0 and 2%, with 5% above 1000. By branch, counted from the lowest at each wavevector, the first 6 carry 27, 24, 19, 2, 2 and 1%, and the other 60 together 23%.", "These are the 8 modes with the largest shares of the heat on this mesh of 343 wavevectors, each with its number of equivalent wavevectors, its frequency, speed and lifetime, and their joint share: branch 1 at q = (0, 0, 1/7), ×2, 15 cm⁻¹, 2.5 km/s, 9.3 ps, 3.4%; branch 2 at q = (0, 1/7, 0), ×2, 18 cm⁻¹, 2.5 km/s, 8.2 ps, 3.1%; branch 2 at q = (0, 0, 1/7), ×2, 21 cm⁻¹, 2.6 km/s, 5.8 ps, 2.4%; branch 3 at q = (0, 0, 1/7), ×2, 38 cm⁻¹, 5.0 km/s, 1.6 ps, 2.3%; branch 1 at q = (0, 1/7, 0), ×2, 15 cm⁻¹, 2.1 km/s, 8.4 ps, 2.3%; branch 3 at q = (0, 1/7, 0), ×2, 37 cm⁻¹, 4.7 km/s, 1.6 ps, 2.1%; branch 3 at q = (1/7, 0, 1/7), ×2, 43 cm⁻¹, 4.8 km/s, 1.5 ps, 2.1%; branch 1 at q = (1/7, 0, 0), ×2, 15 cm⁻¹, 2.3 km/s, 6.2 ps, 2.0%. The modes nearest Γ also stand for the longer waves that the mesh misses, so their shares, and those of the lowest frequencies, depend on the mesh. The four-phonon rates are sampled at random, so the lifetime and share of a mode that is scattered mostly that way can be far off.", "It would be 35% higher without four-phonon scattering, the same with one isotope of each element, and the same by relaxation times, which treat every collision as resisting the flow. Tunnelling between modes gives 68% of it, or 0.60 W/(m K), which is left out of the shares of the heat above. Our own correction for the longest sound waves, which phono3py's mesh samples poorly, gives 5% of the conductivity. In grains of 100 nm, whose walls scatter every phonon, it is 0.87 W/(m K), or 99% as much. That includes 0.60 W/(m K) of tunnelling, which was calculated again with the walls' scattering added to the modes' widths. Of the heat in those grains, tunnelling aside, half is carried below 50 cm⁻¹ and nine tenths below 604, and the lowest three branches carry 69%. With tunnelling, the conductivity within such a grain is 0.81 W/(m K) along a, 0.91 along b and 0.88 along c. Tunnelling isn't calculated again for the mean values without four-phonon scattering and with one isotope of each element, but is held at 0.60 W/(m K).", "By the fitted force constants, the lowest optical mode at Γ is 62 cm⁻¹, with 35% of its kinetic energy on Na (18% on Na2 and 17% on Na1), 32% on O (15% on O3 and 12% on O2) and 25% on F (12% on F1); and the lowest mode of the waves that double the cell, at q = (0, 0, 1/2), is 36 cm⁻¹, with 29% of its kinetic energy on F (14% on F3), 28% on O, 23% on Na (15% on Na2) and 14% on S. Under 40 cm⁻¹ the fit can be off by tens of cm⁻¹, and can hide a weak instability. A mode can be low because its atoms are heavy, so these shares needn't show which atom is held most loosely.", "At 600 K its phonons are strongly damped. Heat then also shifts their frequencies, which is left out, and can change the value by a third or more. The widths and the four-phonon share may be too high, and the conductivity too low, since the crystal has stiff bonds, with phonons up to 1286 cm⁻¹, and where such bonds swing, as in a molecular ion, this method can overstate four-phonon scattering.", "A separate calculation of its harmonic spectrum, by frozen waves, found no imaginary mode at its own wavevectors."]}, "run_times": {"this_property": ["Drawing of randomly displaced supercells: 4 s on 4 vCPUs (AMD EPYC).", "r²SCAN single point, 120 runs: from 5 s (110 atoms, 2 k-points) to 24 s (110 atoms, 2×2×2 k-mesh) on 16 vCPUs (AMD EPYC), summing to 22 min.", "r²SCAN single point, 26 runs: from 13 s to 17 s (both of those: 66 atoms, 4 k-points) on 4 vCPUs (AMD EPYC), summing to 6.7 min.", "r²SCAN DFPT permittivity and Born charges with their ground state (22 atoms, 48 k-points, further k-points of its own for the field's response): 16 s on 16 vCPUs (AMD EPYC).", "phono3py and FourPhonon, phonon Boltzmann transport with three-phonon scattering and randomly sampled four-phonon processes, after a fit of force constants to given forces (22 atoms, 343 three-phonon q-points): 23 min on 16 vCPUs (AMD EPYC).", "Together these used 12 vCPU-hours."]}}